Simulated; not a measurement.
{"formula": "SrTl2", "space_group": "P6_3/mmc", "property": "optical response and colour of a metal", "method": {"name": "r²SCAN", "program": "dft", "known_error": "In our tests on 21 metals, its reflectance near 633 nm missed the measured one by 4 percentage points in the median, but by 19 to 28 in copper, TiN and AuAl₂, and in an earlier test by 38 in VN."}, "notes": ["The spectrum is that of independent particles, without local fields or spin–orbit coupling. The free electrons' damping isn't calculated, but taken as 0.1 eV. The transitions between bands are smeared by 0.1 eV, and their lifetimes, which would smooth peaks and dips, are left out.", "A reflectance is a flat surface's at normal incidence, and the colour is that of its mirror reflection in daylight. They and ε are means over polarisations. The film is free-standing and has that mean ε, and the sunlight is AM1.5G. The sphere is far smaller than the wavelength, and a value for a range is a mean over photon energy.", "The lowest plasmon is taken as the first energy at which ε₁ rises through zero with an ε₂ under 2, or under 5 if that zero is sharp. The strongest peak of energy loss can lie far higher. Over 8 eV ε₁ often grazes zero, so the plasmon can be many eV wide, and another zero could have counted. Its energy hasn't been tested against measurement."], "caution": "The crystal's structure or ground state is in some doubt; see the notes after the results.", "values": {"unscreened_plasma_energy_of_free_electrons_eV": 2.64, "least_unscreened_plasma_energy_over_polarisations_eV": 2.48, "polarisation_of_plasmon_and_onset": "none, as they are those of the mean ε", "lowest_plasmon_eV": 9.82, "interband_onset_eV": null, "reflectance_percent": {"450 nm": 60, "550 nm": 70, "633 nm": 68, "650 nm": 68}, "permittivity_at_633_nm": {"ε1": -10, "ε2": 34}, "interband_ε2": {"0.5 eV": 26, "0.75 eV": 24, "1 eV": 25, "1.25 eV": 31, "1.5 eV": 45, "2 eV": 32, "3 eV": 11, "5 eV": 3.5}, "plasmonic_quality_−ε1/ε2_at_633_nm": 0.31, "colour_CIELAB": {"L*": 87, "a*": -2, "b*": 6, "C*": 7}, "sunlight_absorbed_by_an_opaque_piece_percent": 38, "daylight_through_a_10_nm_film_percent": 18, "width_of_hyperbolic_range_eV": 0.0, "absorption_of_a_small_sphere_in_water_um2_per_um3": {"400 to 700 nm": 15, "700 to 1350 nm": 2.7}, "mean_interband_ε2_from_800_to_2500_nm": 29}, "structure": {"cell": {"a": 5.121, "c": 8.319}, "sites": [["Sr", "2b", 0, 0, 0.25], ["Tl", "4f", "1/3", "2/3", 0.0493]], "relaxed_in": "r²SCAN", "starting_structure": "a measured one from the Crystallography Open Database"}, "ground_state": {"method": "r²SCAN", "program": "dft", "energy_above_hull_meV_per_atom": 0, "magnetic_order": "none"}, "notes_on_the_results": {"notes": ["The free electrons' plasma energy is 2.64 eV (2.7 across c and 2.5 along c). The mean ε₁ first rises through zero at 0.37 eV, but with an ε₂ of 31 that is too damped to count as a plasmon. The lowest zero that is sharp, or has little loss, is the plasmon at 9.82 eV.", "Up to 8 eV, the mean ε₂ of the transitions between bands has local peaks of 46 at 1.6 eV and 3.8 at 5.8 eV. It is already over 1 at 0.3 eV, the lowest energy that is looked at, so no onset is given. A clear window, in which it stays under 1 just above the plasmon, is looked for only where the plasmon lies under 5 eV.", "At 633 nm, depending on the polarisation, it reflects 66% across c and 73% along c, a contrast of 6 points by the unrounded values.", "Between 0.5 and 5 eV, a small sphere of it in water absorbs with its most prominent peak at 3.54 eV, where its cross-section for each volume is 55 μm² per μm³ and ε is −2.5 + 4.1i for the polarisation that absorbs most. By 5 eV that cross-section has risen further, to 148. The sphere's plasmon needs ε₁ near −3.5 and a small ε₂.", "From 1.64 eV to 1.81 eV, ε₁ is negative for one polarisation and positive for another, and that is the widest of several such stretches. But to count as hyperbolic it has to be larger in size than ε₂ in both, and no such range is 0.05 eV wide. Within that stretch it comes nearest at 1.70 eV, where ε is 5.9 + 44i across c and −7.1 + 46i along c.", "The remaining notes are on the crystal's structure and ground state.", "Learned potentials relaxed some other structures of this formula and put them higher, and DFT didn't calculate them, so one may still be lower."]}, "run_times": {"this_property": ["r²SCAN single point with independent-particle optics (6 atoms, 486 k-points, 62 empty bands): 8.7 min on 4 vCPUs (AMD EPYC)."]}}